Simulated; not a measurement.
{"formula": "AgZn2AlS4", "space_group": "I-42m", "property": "point defect", "of": {"defect": "Yb on Ag's site"}, "method": {"name": "HSE06 supercell at one k-point, with the atoms held where r²SCAN left them after a search in PBEsol, and corrected for its size", "program": "VASP 6.6.1, with our DFT code for the band gap and the permittivities, and pydefect 0.10.1 for the correction", "known_error": "Levels of a 4f shell weren't checked against measurement, but in r²SCAN Eu's lay 1.1 and 2.9 eV nearer the valence band, in two crystals, than an empirical model of spectra puts them."}, "notes": ["Charges from +2 to −1 were calculated, in a supercell of 48 atoms whose images lie 10.2 Å apart. There, at one mean-value k-point, away from Γ, VASP relaxed eleven defect structures with PBEsol, and then, with r²SCAN, the best at each charge that the defect held. A relaxation stops, often at its first step in the second functional, once it is predicted to gain under 4 meV more in the first or 8 meV in the second, and that gain is counted. One that runs out of steps may have up to 50 meV left. The size correction (after Kumagai and Oba) uses a static permittivity of 8.1 to 8.3 by axis.", "Only the nearest neighbours are listed, so longer bonds may be left out.", "The remaining notes are on the crystal's structure and ground state.", "r²SCAN puts Cu's and Ag's filled d levels too high, so such a compound's gap is typically 0.6 to 1.1 eV too narrow, and can close."], "caution": "Some of these results are doubtful; see the notes after them.", "structure": {"cell": {"a": 5.538, "c": 10.63}, "sites": [["Ag", "2a", 0, 0, 0], ["Zn", "4d", 0, 0.5, 0.25], ["Al", "2b", 0, 0, 0.5], ["S", "8i", 0.2292, 0.2292, 0.3711]], "relaxed_in": "r²SCAN", "starting_structure": "a calculated one from the Alexandria database"}, "values": {"host_band_gap_eV": 3.09, "stable_charges": [2, 1, 0], "transition_levels": [{"charges": "+2/+1", "above_valence_band_eV": 0.28, "below_conduction_band_eV": 2.81}, {"charges": "+1/0", "above_valence_band_eV": 3.04, "below_conduction_band_eV": 0.04, "kind": "shallow donor"}]}, "ground_state": {"method": "r²SCAN", "program": "our DFT code", "energy_above_hull_meV_per_atom": 13, "magnetic_order": "none"}, "notes_on_the_results": {"notes": ["VASP then ran HSE06 on four of the defect's structures and on the perfect cell, with the atoms held. Those are the states that were stable in r²SCAN or might become so, and the hybrid hasn't tested any other charge. The valence-band top is the perfect cell's highest level, moved by r²SCAN's step from its k-point to the true top, and the gap of 3.1 eV is HSE06's by our DFT code.", "As the Fermi level rises through the gap, the defect's charge goes from +2 to +1, then 0. (+2/+1) lies 0.28 eV above the valence-band top and 2.81 eV below the conduction-band bottom. (+1/0) is shallow: no deeper state of its electron was found, and a hydrogen-like model with a calculated band mass of 0.23 free-electron masses binds it by roughly 0.045 eV. No negative state was found to be stable in the gap (though the crossing (+1/−1) lies only 0.26 eV inside the conduction band).", "Counting from the valence-band top, the study from r²SCAN's energies, in the same gap, has (+2/+1) at 0.65 eV; (+1/0) shallow, about 0.045 eV from the conduction-band bottom by a hydrogen-like model.", "At a charge of +1, it has 4 S at 2.63 Å, where Ag had 4 S at 2.52 Å. At a charge of +2, with one unpaired electron and 99% of the atoms' spin on one Yb, it has 4 S at 2.62 Å, where Ag had 4 S at 2.52 Å.", "In HSE06 some of the charge is in a band at a charge of 0, so that state is left out.", "Where Yb has a partly filled d or f shell, its levels are less sure, since its structures and spins are r²SCAN's, and a hybrid too can misplace such a shell. Spin–orbit coupling is left out, though it is strong in the f shell of Yb. That near the valence-band top, and at so high a charge, (+2/+1) may not lie in the gap at all, given the error of the correction for the cell's size. At a charge of −1 the extra electrons spread widely from each of the search's usual starting structures that settled in PBEsol, whose conduction band lies too low. So four distorted starting structures were relaxed again at a k-point where that band lies 0.66 eV higher. The lowest structure that kept those electrons localised was relaxed in r²SCAN at the usual k-point, and kept them there too.", "These further numbers aren't settled. A state at a charge of 0 isn't counted, since some of the charge is in a band. If it is counted, then by HSE06's own states, at +2, +1, 0 and −1, (+1/0) lies 0.50 eV inside the conduction band. The energy of so spread an electron depends on the cell. At its one k-point, the perfect crystal's lowest empty level lies 0.93 eV above the conduction-band bottom, and the electron gains up to 0.13 eV by exchange with itself.", "A shallow level's depth isn't the hybrid's own, since the model takes its mass and permittivity from the study in r²SCAN. HSE06 often makes so wide a gap too narrow, by a few tenths of an eV or, in the widest, by over 2 eV, so levels may lie further from one edge or both than is given, and one just inside the true gap may be missed."]}, "run_times": {"this_property": ["Our DFT code, r²SCAN single point (8 atoms, 75 k-points): 6 s on 4 vCPUs (AMD EPYC).", "Our DFT code, HSE06 single point with band energies (8 atoms, 75 k-points, bands at 3 k-points): 30 s on 16 vCPUs (AMD EPYC).", "Our DFT code, r²SCAN single point with band energies (8 atoms, 147 k-points, bands at 4 k-points): 8 s on 4 vCPUs (AMD EPYC).", "Our DFT code, r²SCAN DFPT Γ-point phonons, permittivity and Born charges with their ground state (8 atoms, 5×5×5 k-mesh, further k-points of its own for the field's response): 22 s on 16 vCPUs (AMD EPYC).", "pydefect, finite-size charge corrections, 15 runs: 1 to 3 s each on 4 vCPUs, summing to 34 s.", "Its runs, timed or not, include those on the perfect crystal, and the semilocal search for the defect's structures."]}}